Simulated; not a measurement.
{"formula": "SrBi2SnS6", "space_group": "R3", "property": "surface energy and band edges", "of": {"face": "(0 1 -1 5)", "terminations": ["half a plane of S, with S at 0.14 Å and S at 0.83 Å beneath it as cut", "half a plane of S, with SrBiS at 0.73 Å beneath it as cut"]}, "method": {"name": "r²SCAN+rVV10 on a slab", "program": "dft"}, "notes": ["The cut leaves half of one plane on each side, and a face that ends in a whole plane can have very different values.", "The cut breaks 6.0 Bi–S (2.77 to 2.85 Å), 3.0 Sn–S (2.56 to 2.60 Å) and 3.0 Sr–S (3.04 Å) bonds per nm², for the two new faces together.", "The slab's two sides differ, so its energy and stress are their means, and any pair of numbers is in the order of the terminations.", "The slab is bare and stoichiometric. A learned potential (PET-OMat) chose its cut.", "The values leave out spin–orbit coupling.", "The remaining notes are on the crystal's structure and ground state.", "Without spin–orbit coupling, the gap in r²SCAN+rVV10 of a compound of Pb, Bi or Po can be far wider than the real one, as it is in PbTe and Bi₂Te₃.", "With spin–orbit coupling a gap in r²SCAN+rVV10 is usually too narrow, so it needn't be nearer the real one than the gap without."], "caution": "Some of these results are doubtful; see the notes after them.", "values": {"mean_surface_energy_J_per_m2": null, "ionisation_energy_eV": null, "electron_affinity_eV": null}, "structure": {"cell": {"a": 7.027, "c": 18.532}, "sites": [["Sr", "3a", 0, 0, 0], ["Bi", "3a", 0, 0, 0.2047], ["Bi", "3a", 0, 0, 0.7132], ["Sn", "3a", 0, 0, 0.5136], ["S", "9b", 0.0382, 0.3371, 0.1102], ["S", "9b", 0.0629, 0.6836, 0.272]], "relaxed_in": "r²SCAN+rVV10", "starting_structure": "a calculated one from the Alexandria database", "slab": {"atoms": 120, "thickness_A": 19.0, "surface_cell": {"a": 12.38, "b": 14.05, "gamma": 106.5}}}, "ground_state": {"method": "r²SCAN+rVV10", "program": "dft", "energy_above_hull_meV_per_atom": 90, "magnetic_order": "none"}, "notes_on_the_results": {"notes": ["As cut, the slab has an electric field inside, from a polar cut or from charge that passes between its sides, and it wasn't relaxed. Another termination of this face needn't have one. Such a field tilts a slab's levels, and makes its energy depend on its thickness. So its figures are unreliable, and none is given as a value."], "on_the_method": {"known_error": "None applies, since it gives no value."}}, "run_times": {"this_property": ["The learned potential PET-OMat, first guess at the structure, which DFT may not use (10 atoms): 10 s on 4 vCPUs (Intel Xeon).", "The learned potential PET-OMat, screening and relaxations of candidate slabs, 5 runs (at most 128 atoms): from 67 s (1 face) to 9.4 min (14 faces) on 16 vCPUs (AMD EPYC), summing to 16 min.", "r²SCAN+rVV10 single point, 28 runs: from 6 s (20 atoms, 30 k-points) to 4.4 min (120 atoms, 20 k-points, cell with vacuum) on 16 vCPUs, summing to 35 min.", "r²SCAN+rVV10 single point, 5 runs (10 atoms): from 14 s (45 k-points) to 20 s (36 k-points) on 4 vCPUs (Intel Xeon), summing to 78 s.", "r²SCAN+rVV10 relaxation in a fixed cell, 6 runs (cell with vacuum): from 15 s (30 atoms, 9 k-points, 6 steps) to 3.2 min (80 atoms, 15 k-points, 9 steps) on 16 vCPUs (AMD EPYC), summing to 7.7 min.", "r²SCAN+rVV10 single point with band energies (40 atoms, 64 k-points, bands at 8 k-points, cell with vacuum): 64 s on 16 vCPUs (Intel Xeon).", "r²SCAN+rVV10 single point with band energies, 2 runs (10 atoms, bands at 1 k-point): 14 s (3×3×3 k-mesh) and 19 s (4×4×4 k-mesh) on 4 vCPUs (Intel Xeon).", "HSE06 single point with band energies (10 atoms, 4×4×4 k-mesh, bands at 2 k-points): 37 s on 16 vCPUs (AMD EPYC).", "HSE06 single point, 2 runs (cell with vacuum): 41 s (30 atoms, 9 k-points) and 4.4 min (60 atoms, 6 k-points) on 16 vCPUs (AMD EPYC).", "Together these used 18 vCPU-hours.", "These runs were for 8 cuts of its faces together."]}}